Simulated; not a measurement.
{"formula": "CsKTe5", "space_group": "Cm", "property": "band gap under pressure", "method": {"name": "r²SCAN+rVV10, from cells of slightly less and more volume with the shape and atoms relaxed, at 0 K", "program": "dft", "known_error": "In our tests of r²SCAN on nine mostly stiff crystals without moments, the gap's dE/d ln V was on average 1.0 eV from the measured one and its dE/dP 7 meV per GPa, though a soft crystal's error per GPa can be many times that."}, "notes": ["The slopes leave out spin–orbit coupling, which can change them.", "The remaining notes are on the crystal's structure and ground state.", "Without spin–orbit coupling, a narrow gap in r²SCAN+rVV10 of a compound of Sb, Te, Hg or Tl can be too wide as well as too narrow."], "structure": {"cell": {"a": 11.777, "b": 9.157, "c": 5.759, "beta": 117.2}, "sites": [["Cs", "2a", 0, 0, 0], ["K", "2a", 0.3658, 0, 0.7135], ["Te", "2a", 0.6833, 0, 0.358], ["Te", "4b", 0.092, 0.2643, 0.6028], ["Te", "4b", 0.2776, 0.2567, 0.1234]], "relaxed_in": "r²SCAN+rVV10", "starting_structure": "a calculated one from the Open Quantum Materials Database"}, "values": {"gap_slope_with_pressure_meV_per_GPa": -143, "gap_slope_with_log_volume_eV": 2.59, "least_direct_gap_slope_with_log_volume_eV": 3.3, "hydrostatic_bulk_modulus_GPa": 18.0}, "ground_state": {"method": "r²SCAN+rVV10", "program": "dft", "energy_above_hull_meV_per_atom": 12, "band_gap_eV": 0.53, "band_gap_with_spin_orbit_eV": 0.46, "magnetic_order": "none"}, "notes_on_the_results": {"notes": ["With 2% less and more volume (steps of 0.02 in ln V), and the shape and atoms relaxed, the pressure changes by +0.38 and −0.34 GPa, which is a bulk modulus of 18.0 GPa. Each 1% of volume changes a by 0.25%, b by 0.47% and c by 0.22%, and the angles too.", "The r²SCAN+rVV10 gap changes by −52 meV when squeezed and by +51 meV when stretched, so dE/d ln V is 2.59 eV and dE/dP is −143.5 meV per GPa.", "The least direct gap changes by −66 meV when squeezed and by +66 meV when stretched, so its dE/d ln V is 3.30 eV and its dE/dP is −183.1 meV per GPa."]}, "run_times": {"this_property": ["r²SCAN+rVV10 relaxation in a fixed cell, 7 runs (7 atoms, 147 k-points): from 5 s (1 step) to 44 s (8 steps) on 16 vCPUs, summing to 2.9 min.", "r²SCAN+rVV10 single point with band energies, 3 runs (7 atoms, 105 k-points, bands at 60 k-points): 8 to 13 s each on 16 vCPUs (Intel Xeon), summing to 32 s.", "Together these used 55 vCPU-minutes."]}}